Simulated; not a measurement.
{"formula": "NaTl3Mo2O8", "space_group": "P-3m1", "property": "spin–orbit splittings at the band edges", "method": {"name": "r²SCAN with spin–orbit coupling", "program": "dft", "known_error": "In our tests on 11 semiconductors with no atom heavier than tellurium, r²SCAN's split-off energies were typically 5% under the measured ones (in Carrier and Wei, arXiv:cond-mat/0403409), while its gaps are usually too narrow, and its spin splittings have had only one test against measurement (Sakano et al., arXiv:1205.3005)."}, "notes": ["The bands, and so the gap, were made self-consistent with spin–orbit coupling, with no atom moved.", "The crystal has an inversion, which with time reversal keeps every level twofold, so no band's spins are split.", "The remaining notes are on the crystal's structure and ground state.", "In a wide-gap oxide of Ti, V, Nb, Ta, Mo or W, the gap in r²SCAN is typically 0 to 15% below the measured edge of absorption, by our tests.", "With spin–orbit coupling a gap in r²SCAN is usually too narrow, so it needn't be nearer the real one than the gap without."], "values": {"r²SCAN_gap_without_the_coupling_eV": 3.66, "r²SCAN_gap_with_the_coupling_eV": 3.48, "valence_top_at": "Γ", "conduction_bottom_at": "A", "valence_spin_splitting_meV": 0, "valence_spin_splitting_coefficient_α_eV_Å": 0, "conduction_spin_splitting_meV": 0, "conduction_spin_splitting_coefficient_α_eV_Å": 0}, "structure": {"cell": {"a": 6.076, "c": 7.774}, "sites": [["Na", "1a", 0, 0, 0], ["Tl", "1b", 0, 0, 0.5], ["Tl", "2d", "1/3", "2/3", 0.166], ["Mo", "2d", "1/3", "2/3", 0.7136], ["O", "2d", "1/3", "2/3", 0.4865], ["O", "6i", 0.175, 0.825, 0.7918]], "relaxed_in": "r²SCAN", "starting_structure": "a calculated one from the Alexandria database"}, "ground_state": {"method": "r²SCAN", "program": "dft", "energy_above_hull_meV_per_atom": 0, "magnetic_order": "none"}, "notes_on_the_results": {"notes": ["Without the coupling, neither edge is a threefold level that lies clear of the other bands, so no split-off energy is given."]}, "run_times": {"this_property": ["r²SCAN+SOC single point with band energies (14 atoms, 36 k-points, with a search for the band edges over many further k-points): 11 s on 16 vCPUs (AMD EPYC)."]}}